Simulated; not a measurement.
{"formula": "In4Se3", "space_group": "Pnnm", "property": "relaxed structure and ground state", "method": {"name": "vdW-DF2", "program": "VASP 6.6.1", "in_general": "The crystal is relaxed with density functional theory in VASP, a plane-wave PAW code, using vdW-DF2, a nonlocal van der Waals functional, with spin. DFT starts from a learned potential's guess (PET-MAD or PET-OMat) where that lies near the starting structure, and from the starting structure too where the guess goes far. A few collinear magnetic orders are tried wherever a moment survives, and the relaxation keeps the starting symmetry unless such an order lowers it. All this is at 0 K, for perfectly ordered crystals, without zero-point energy, spin–orbit coupling or a Hubbard U. VASP gives the energies, forces and stresses, and our own optimiser moves the atoms and the cell, with the stress corrected for the finite cutoff."}, "structure": {"cell": {"a": 13.056, "b": 16.484, "c": 4.305}, "sites": [["In", "4g", 0.024, 0.1878, 0], ["In", "4g", 0.1126, 0.4261, 0], ["In", "4g", 0.1463, 0.0401, 0], ["In", "4g", 0.1662, 0.7147, 0], ["Se", "4g", 0.3482, 0.4358, 0], ["Se", "4g", 0.3471, 0.104, 0], ["Se", "4g", 0.3654, 0.7728, 0]], "relaxed_in": "vdW-DF2", "starting_structure": "a calculated one from the Materials Project", "before_relaxation": {"space_group": "Pnnm", "cell": {"a": 12.485, "b": 15.579, "c": 4.115}, "sites": [["In", "4g", 0.0263, 0.188, 0], ["In", "4g", 0.1069, 0.4247, 0], ["In", "4g", 0.1439, 0.0361, 0], ["In", "4g", 0.1603, 0.7108, 0], ["Se", "4g", 0.343, 0.4293, 0], ["Se", "4g", 0.3472, 0.0988, 0], ["Se", "4g", 0.3599, 0.7705, 0]]}}, "values": {"volume_Å3_per_atom": 33.09, "density_g_per_cm3": 4.99, "formation_energy_eV_per_atom": -0.495, "band_gap_eV": 0.11, "least_direct_gap_eV": 0.11, "magnetic_order": "none"}, "notes_on_the_results": {"notes": ["Relaxed In₄Se₃: space group Pnnm, 28 atoms in the primitive cell, 33.09 Å³ per atom, 4.99 g/cm³", "Neighbours: In1 has 2 In at 2.91 and 2.96 Å and 2 Se at 2.95 Å [2 more Se at 3.75 Å]. In2 has 5 Se (1 at 3.08, 2 at 3.33 and 2 at 3.67 Å) [2 more Se at 4.11 Å]. In3 has 3 Se (2 at 2.76 and 1 at 2.83 Å) and 1 In at 2.91 Å [InSe₃, with angles of 102 and 103°]. In4 has 3 Se (1 at 2.77 and 2 at 2.83 Å) and 1 In at 2.96 Å [InSe₃, with angles of 99 and 106°]. Se1 has 3 In (2 at 2.76 and 1 at 3.08 Å). Se2 has 5 In (3 at 2.83 and 2 at 3.67 Å). Se3 has 5 In (1 at 2.77, 2 at 2.95 and 2 at 3.33 Å).", "Formation energy: −0.495 eV per atom, from tetragonal In (space group I4/mmm) and trigonal Se (space group P3_121).", "Magnetism: no moments survive from a start with parallel spins.", "Band gap (vdW-DF2): 0.11 eV, direct, at a point near k = (0, 0.04, 0). Here k is in the reciprocal axes of the conventional cell."]}, "run_times": {"this_calculation": ["VASP, vdW-DF2 single point (28 atoms, 6 k-points, spin-polarised, light settings): 5.5 min on 32 vCPUs (Intel Xeon).", "The learned potential PET-OMat, finite-difference Hessian to precondition DFT's relaxation, 2 runs (28 atoms): 9 to 11 s each on 4 vCPUs (AMD EPYC).", "VASP, vdW-DF2 relaxation, 2 runs (28 atoms): 18 min (24 k-points, 3 steps) and 28 min (12 k-points, 6 steps) on 32 vCPUs (AMD EPYC).", "VASP, vdW-DF2 single point with band energies (28 atoms, 24 k-points, bands at 82 k-points): 38 min on 32 vCPUs (Intel Xeon).", "Together these used 48 vCPU-hours."]}}